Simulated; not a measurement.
{"formula": "TbAl2", "space_group": "Fd-3m", "property": "surface energy and work function", "of": {"face": "(1 1 1)", "terminations": ["half a plane of Tb, with Al at 0.57 Å beneath it as cut", "half a plane of Tb, with 3 Al at 1.70 Å beneath it as cut"]}, "method": {"name": "r²SCAN on a slab", "program": "our DFT code", "known_error": "In our r²SCAN tests, work functions were 0.2 eV too low on average and up to 0.7 (37 faces of 16 crystals), and five elements' mean surface energies within 21% of measurement; compounds' are untested."}, "notes": ["The surface stress is rough: in our test on one face of a metal, it went from 0.8 to 1.9 N/m with the mesh and the thickness.", "The cut leaves half of one plane on each side, and a face that ends in a whole plane can have very different values.", "The cut breaks 33.7 Tb–Al (3.26 Å), 11.2 Al–Al (2.78 Å) and 7.5 Tb–Tb (3.40 Å) bonds per nm², for the two new faces together.", "The slab's two sides differ, so its energy and stress are their means, and any pair of numbers is in the order of the terminations.", "The slab is bare and stoichiometric. A learned potential (PET-OMat) chose its cut and starting positions, from which r²SCAN relaxed it, with its middle held. A reconstruction may have been missed, and no other thickness was tried.", "The remaining notes are on the crystal's structure and ground state.", "Tb is calculated as trivalent, with its 4f electrons held in the core, so their moment and levels are left out. Its PAW file is pslibrary's, regenerated with an added f projector that was set by agreement with VASP."], "structure": {"origin_choice": 2, "cell": {"a": 7.854}, "sites": [["Tb", "8a", 0.125, 0.125, 0.125], ["Al", "16d", 0.5, 0.5, 0.5]], "relaxed_in": "r²SCAN", "starting_structure": "a calculated one from the Materials Project", "slab": {"atoms": 36, "thickness_A": 13.6, "surface_cell": {"a": 5.55, "b": 9.62, "gamma": 90.0}}}, "values": {"mean_surface_energy_J_per_m2": 1.46, "work_function_eV": [3.51, 2.68], "mean_tensile_surface_stress_averaged_over_directions_N_per_m": 1.8, "outer_atoms_move_out_from_slab_middle_A": [{"Tb": -0.13}, {"Tb": -0.21}]}, "ground_state": {"method": "r²SCAN", "program": "our DFT code", "energy_above_hull_meV_per_atom": 0, "magnetic_order_without_4f_moments": "none"}, "notes_on_the_results": {"notes": ["Another cut of this face gives 1.4 J/m², as the mean of its two sides.", "The remaining notes are on the crystal's structure and ground state.", "An estimate puts this formula's other structure higher. It rests on a stored DFT result in VASP's r²SCAN+rVV10, shifted by a fit to the scale of our DFT code's r²SCAN. Only the shift depends on a structure that a learned potential relaxed."]}, "run_times": {"this_property": ["The learned potential PET-OMat, first guess at the structure, which DFT may not use (6 atoms): 6 s on 4 vCPUs (AMD EPYC).", "The learned potential PET-OMat, screening and relaxations of candidate slabs, 3 runs (at most 112 atoms): from 30 s (1 face) to 2.0 min (7 faces) on 16 vCPUs (AMD EPYC), summing to 3.1 min.", "Our DFT code, r²SCAN relaxation in a fixed cell, 7 runs (cell with vacuum): from 12 s (18 atoms, 49 k-points, 4 steps) to 87 s (30 atoms, 35 k-points, 5 steps) on 16 vCPUs (Intel Xeon), summing to 6.6 min.", "Our DFT code, r²SCAN single point, 10 runs: from 10 s (18 atoms, 100 k-points, cell with vacuum) to 92 s (36 atoms, 60 k-points, cell with vacuum) on 16 vCPUs (Intel Xeon), summing to 8.3 min.", "Our DFT code, r²SCAN single point, 3 runs (6 atoms): from 47 s (1,500 k-points) to 87 s (1,680 k-points) on 4 vCPUs (Intel Xeon), summing to 3.1 min.", "Together these used 5.0 vCPU-hours.", "These runs were for 7 cuts of its faces together."]}}